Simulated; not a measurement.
{"formula": "LaMg9Al3", "space_group": "C2/m", "property": "optical response and colour of a metal", "method": {"name": "r²SCAN", "program": "dft", "known_error": "In our tests on 21 metals, its reflectance near 633 nm missed the measured one by 4 percentage points in the median, but by 19 to 28 in copper, TiN and AuAl₂, and in an earlier test by 38 in VN."}, "notes": ["The spectrum is that of independent particles, without local fields or spin–orbit coupling. The free electrons' damping isn't calculated, but taken as 0.1 eV. The transitions between bands are smeared by 0.1 eV, and their lifetimes, which would smooth peaks and dips, are left out.", "A reflectance is a flat surface's at normal incidence, and the colour is that of its mirror reflection in daylight. They and ε are means over polarisations. The film is free-standing and has that mean ε, and the sunlight is AM1.5G. The sphere is far smaller than the wavelength, and a value for a range is a mean over photon energy.", "r²SCAN misplaces the f levels of La, so the transitions from or to them are unreliable.", "The lowest plasmon is taken as the first energy at which ε₁ rises through zero with an ε₂ under 2, or under 5 if that zero is sharp. The strongest peak of energy loss can lie far higher. Over 8 eV ε₁ often grazes zero, so the plasmon can be many eV wide, and another zero could have counted. Its energy hasn't been tested against measurement."], "structure": {"cell": {"a": 5.733, "b": 14.084, "c": 7.668, "beta": 112.07}, "sites": [["La", "2a", 0, 0, 0], ["Mg", "2c", 0, 0, 0.5], ["Mg", "8j", 0.1042, 0.3907, 0.2133], ["Mg", "8j", 0.1782, 0.1778, 0.3486], ["Al", "2d", 0, 0.5, 0.5], ["Al", "4e", 0.25, 0.25, 0]], "relaxed_in": "r²SCAN", "starting_structure": "a calculated one from the Alexandria database"}, "values": {"unscreened_plasma_energy_of_free_electrons_eV": 4.19, "least_unscreened_plasma_energy_over_polarisations_eV": 3.41, "polarisation_of_plasmon_and_onset": "in the direction in which the crystal conducts best", "lowest_plasmon_eV": 11.8, "interband_onset_eV": null, "reflectance_percent": {"450 nm": 74, "550 nm": 77, "633 nm": 77, "650 nm": 77}, "permittivity_at_633_nm": {"ε1": -24, "ε2": 25}, "interband_ε2": {"0.5 eV": 97, "0.75 eV": 80, "1 eV": 65, "1.25 eV": 56, "1.5 eV": 44, "2 eV": 23, "3 eV": 9.1, "5 eV": 2.2}, "plasmonic_quality_−ε1/ε2_at_633_nm": 0.95, "colour_CIELAB": {"L*": 90, "a*": 0, "b*": 2, "C*": 2}, "sunlight_absorbed_by_an_opaque_piece_percent": 24, "daylight_through_a_10_nm_film_percent": 18, "width_of_hyperbolic_range_eV": 0.0, "absorption_of_a_small_sphere_in_water_um2_per_um3": {"400 to 700 nm": 10, "700 to 1350 nm": 2.5}, "mean_interband_ε2_from_800_to_2500_nm": 66}, "ground_state": {"method": "r²SCAN", "program": "dft", "energy_above_hull_meV_per_atom": 36, "magnetic_order": "none"}, "notes_on_the_results": {"notes": ["The free electrons' plasma energy is 4.19 eV (5.2 at 5° from a, 3.7 nearly perpendicular to the ab plane and 3.4 along b). The plasmon is given for light polarised in the direction in which the crystal conducts best. With the transitions between bands, the lowest plasmon lies at 11.80 eV, where that polarisation's ε₁ rises through zero and ε₂, with the free electrons' part, is 0.09.", "For light polarised in the direction in which the crystal conducts best, the ε₂ of the transitions between bands is already over 1 at 0.3 eV, the lowest energy that is looked at, so no onset is given. A clear window, in which it stays under 1 just above the plasmon, is looked for only where the plasmon lies under 5 eV.", "At 633 nm, depending on the polarisation, the reflectance runs from 75 to 80%, a contrast of 4 points by the unrounded values.", "The absorption of a small sphere of it in water has no strong, clear peak between 0.5 and 5 eV, but rises to 140 μm² per μm³ by 5 eV. The sphere's plasmon needs ε₁ near −3.5 and a small ε₂."]}, "run_times": {"this_property": ["r²SCAN single point with independent-particle optics (13 atoms, 240 k-points, 149 bands, k·p interpolation between the k-points): 58 s on 16 vCPUs (AMD EPYC)."]}}